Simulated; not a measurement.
{"formula": "Mn5B2P", "space_group": "I4/mcm", "property": "magnetic moments under pressure", "method": {"name": "r²SCAN, from cells of slightly less and more volume with the shape and atoms relaxed, at 0 K", "program": "dft", "known_error": "In our tests of r²SCAN on three strongly magnetic metals, the net moment's fall with pressure was within 12% of the measured one in two of them, but three times too small in YFe₂, and in 29 crystals whose d ln m/d ln V was 1 or more, another meta-GGA found no magnetic order in half, and typically differed by a factor of two in the rest."}, "notes": ["r²SCAN can give V, Cr or Mn moments that are too large, or that the real metal lacks, and may then make it far too soft. In one test, on ten metals in which a third or more of the atoms were of those elements and had at least 1 μB, three bulk moduli were 24 to 43% below the measured ones, and the rest within 18%.", "The remaining notes are on the crystal's structure and ground state.", "r²SCAN can give a metal moments that are too large, or that the real one lacks, and can choose the wrong order."], "structure": {"cell": {"a": 5.537, "c": 10.367}, "sites": [["Mn", "4c", 0, 0, 0], ["Mn", "16l", 0.1702, 0.6702, 0.1389], ["B", "8h", 0.3818, 0.8818, 0], ["P", "4a", 0, 0, 0.25]], "relaxed_in": "r²SCAN", "starting_structure": "a calculated one from the Materials Project"}, "values": {"log_moment_slope_with_log_volume": 0.91, "hydrostatic_bulk_modulus_GPa": 182}, "ground_state": {"method": "r²SCAN", "program": "dft", "energy_above_hull_meV_per_atom": 10, "magnetic_order": "ferromagnetic"}, "notes_on_the_results": {"notes": ["With 2% less and more volume (steps of 0.02 in ln V), and the shape and atoms relaxed, in the same magnetic order, the pressure changes by +3.86 and −3.41 GPa, which is a bulk modulus of 182 GPa. Each 1% of volume changes a by 0.28% and c by 0.44%.", "The integral of the spin density's size, which is 1.53 μB per atom, changes by −1.86% when squeezed and by +1.77% when stretched, so d ln m/d ln V is 0.91. The net moment changes by −0.167 and +0.156 μB per formula unit."]}, "run_times": {"this_property": ["r²SCAN relaxation in a fixed cell, 5 runs (16 atoms, 600 k-points, spin-polarised): from 19 s (1 step) to 43 s (3 steps) on 16 vCPUs (AMD EPYC), summing to 2.5 min."]}}